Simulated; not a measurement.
{"formula": "La4PS3", "space_group": "Pm-3m", "property": "Bader charges", "method": {"name": "r²SCAN+rVV10, with Bader's analysis of the density", "program": "our DFT code", "known_error": "In our tests on over 100 crystals, our DFT code's and VASP's mean charges of an element differed by 0.01 e in the median, and by about 0.3 e at most, in perchlorates, where our DFT code's match a calculation with all the electrons."}, "notes": ["A Bader charge is not an oxidation state: in a salt it's usually smaller, and in an alloy it also counts how the atoms share the space.", "Our own script averages the atoms' charges, and gives any maximum of the density on a bond between two like atoms of a non-metal or metalloid to those atoms.", "Electrons between the atoms, as in an electride, count as an atom's unless the density has a maximum there."], "values": {"mean_charges_e": {"La": 1.62, "P": -1.85, "S": -1.54}, "mean_basin_volumes_Å3": {"La": 22.5, "P": 31.6, "S": 28.3}}, "structure": {"cell": {"a": 5.911}, "sites": [["La", "1a", 0, 0, 0], ["La", "3c", 0, 0.5, 0.5], ["P", "1b", 0.5, 0.5, 0.5], ["S", "3d", 0.5, 0, 0]], "relaxed_in": "r²SCAN+rVV10", "starting_structure": "a calculated one from the Alexandria database"}, "ground_state": {"method": "r²SCAN+rVV10", "program": "our DFT code", "energy_above_hull_meV_per_atom": 0, "magnetic_order": "none"}, "run_times": {"this_property": ["Our DFT code, r²SCAN+rVV10 single point with Bader charges (8 atoms, 500 k-points): 13 s on 4 vCPUs (AMD EPYC)."]}}